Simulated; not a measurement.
{"formula": "CaRhAl4", "space_group": "Pmma", "property": "Bader charges", "method": {"name": "r²SCAN, with Bader's analysis of the density", "program": "our DFT code", "known_error": "In our tests on over 100 crystals, our DFT code's and VASP's mean charges of an element differed by 0.01 e in the median, and by about 0.3 e at most, in perchlorates, where our DFT code's match a calculation with all the electrons."}, "notes": ["Sites are numbered by element in the order of the structure's list, and are given only where an element's atoms differ by 0.05 e or more.", "A Bader charge is not an oxidation state: in a salt it's usually smaller, and in an alloy it also counts how the atoms share the space.", "Our own script averages the atoms' charges, and gives any maximum of the density on a bond between two like atoms of a non-metal or metalloid to those atoms.", "Electrons between the atoms, as in an electride, count as an atom's unless the density has a maximum there."], "structure": {"cell": {"a": 7.893, "b": 4.044, "c": 6.925}, "sites": [["Ca", "2e", 0.25, 0, 0.3877], ["Rh", "2e", 0.25, 0, 0.8122], ["Al", "2a", 0, 0, 0], ["Al", "2f", 0.25, 0.5, 0.0493], ["Al", "4j", 0.0638, 0.5, 0.7015]], "relaxed_in": "r²SCAN", "starting_structure": "a calculated one from the Open Quantum Materials Database"}, "values": {"mean_charges_e": {"Ca": 1.33, "Rh": -4.6, "Al": 0.82}, "charges_of_unlike_sites_e": {"Al1": 1.52, "Al2": 0.58, "Al3": 0.59}, "mean_basin_volumes_Å3": {"Ca": 14.0, "Rh": 37.2, "Al": 14.8}}, "ground_state": {"method": "r²SCAN", "program": "our DFT code", "energy_above_hull_meV_per_atom": 26, "magnetic_order": "none"}, "run_times": {"this_property": ["Our DFT code, r²SCAN single point with Bader charges (12 atoms, 400 k-points): 32 s on 4 vCPUs (AMD EPYC)."]}}